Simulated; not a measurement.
{"formula": "La3Pd", "space_group": "Cmcm", "property": "magnetic ground state among collinear orders", "method": {"name": "r²SCAN", "program": "dft", "known_error": "On metals with no moment on V to Ni or in an f shell in our tests, it told rightly whether a magnet has a net moment or is an antiferromagnet in 4 of 7, gave moments to 7 of 18 that have no magnetic order, and made weak magnets' moments several times too large. Its competing phases and elements may have used any of our builds. Put on one zero, their energies agreed within 0.13 meV per atom in nine of ten, but about one magnetic run in fifty ended in another state."}, "notes": ["The moments are spins alone, and a site's is that within a sphere whose radius is about 0.4 of its atom's shortest bond.", "A label such as La1 counts that element's sites, in the structure's order.", "The polarisation is averaged over about 0.1 eV."], "caution": "Some of these results are doubtful; see the notes after them.", "values": {"magnetic_order": "ferrimagnetic", "kind_of_order_is_decided_in_this_method": true, "net_moment_μB_per_formula_unit": 0.1, "magnetisation_T": 0.009, "site_moments_μB": {"La1": -0.06, "La2": 0.06}, "spin_polarisation_at_fermi_level_percent": 6, "list_of_orders": [{"order": "weak moments", "energy_meV_per_magnetic_atom": 0}, {"order": "no moments", "energy_meV_per_magnetic_atom": 9.8}]}, "structure": {"cell": {"a": 3.966, "b": 12.531, "c": 10.291}, "sites": [["La", "4c", 0, 0.08, 0.25], ["La", "8f", 0, 0.3617, 0.061], ["Pd", "4c", 0, 0.7734, 0.25]], "relaxed_in": "r²SCAN", "starting_structure": "a calculated one from the Alexandria database"}, "ground_state": {"method": "r²SCAN", "program": "dft", "energy_above_hull_meV_per_atom": 23}, "notes_on_the_results": {"notes": ["By their coarse meshes of k-points, the list's energies can be several meV off.", "Another structure of this formula, one built by analogy with a form of La₃Ni, in space group Pnma, lies 15 meV per atom below the crystal.", "Spins are parallel out to 3.69 Å, and opposed in all of the La1–La2 pairs at 3.84 Å and in none of the La2–La2 pairs at 3.89 Å. DFT often gives a metal weak moments that the real one lacks, so this one's may not be real.", "This is the lowest state found from nine collinear starts. The list's distances and energies, per La, are from rougher runs with fewer k-points, on the structure relaxed from parallel spins. With the two compared states relaxed and with the full k-points, the best other state whose large spins aren't parallel, which has no moments, lies 6.9 meV per La higher."]}}